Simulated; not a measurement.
{"formula": "ZnGeP2", "space_group": "I-42d", "property": "the electronic and static permittivities, Born charges and optical vibrations at Γ", "method": {"name": "the dielectric response, starting from the crystal as relaxed in revPBE+D3", "program": "our DFT code", "run_in": "revPBE+D3", "as_run": ["Our DFT code calculated the response to a field and the vibrations at Γ by perturbation theory in revPBE+D3, for the relaxed crystal. The k-mesh may be coarse for the vibrations. It wasn't refined further, since a small error in their forces would change the static permittivity by under 4%."], "by_quantity": ["birefringence: revPBE+D3, of the electrons alone, at long wavelengths; in size", "refractive index: revPBE+D3, of the electrons alone, at long wavelengths"], "in_general": "Perturbation theory gives the electronic permittivity and, except in most magnets, the Born charges. Where it can't take the ground state's functional, another stands in. Harmonic vibrations give the ions' part. Against measurements, r²SCAN's electronic permittivity was typically 5% off (HSE06's 2%), at worst 31% high or 66% low, and the top frequency 3%. Across 120 crystals, r²SCAN's static permittivity was typically 4% off below 20, and 21% above. Our DFT code gives the electrons' response and force constants. A repeat uses VASP. Our own scripts take slopes where runs give only forces or Berry phases, impose symmetry and sum rules, find the modes, and apply Gonze and Lee's formulas.", "caveats": ["In our tests r²SCAN's ε∞ was 7% above measurement in GaAs, but 29% in Cu₂O, whose band edge has d states."]}, "notes": ["Our DFT code calculated the response to a field and the vibrations at Γ by perturbation theory in revPBE+D3, for the relaxed crystal. The k-mesh may be coarse for the vibrations. It wasn't refined further, since a small error in their forces would change the static permittivity by under 4%."], "caution": "Some of these results are doubtful; see the notes after them.", "values": {"electronic_permittivity": 11.5, "static_permittivity": 13.0, "refractive_index": 3.391, "birefringence": 0.038, "lowest_optical_vibration_at_Γ_in_cm⁻¹": 88, "highest_vibration_at_Γ_without_the_longitudinal_shift_in_cm⁻¹": 405, "highest_vibration_at_Γ_with_the_longitudinal_shift_in_cm⁻¹": 411}, "structure": {"cell": {"a": 5.401, "c": 10.64}, "sites": [["Zn", "4a", 0, 0, 0], ["Ge", "4b", 0, 0, 0.5], ["P", "8d", 0.2524, 0.25, 0.125]], "relaxed_in": "revPBE+D3", "starting_structure": "a measured one from the Crystallography Open Database"}, "notes_on_the_results": {"notes": ["Electronic permittivity ε∞, with the ions held: 11.41 in the plane of a and b and 11.67 along c, with a mean of 11.50. Well below the gap and above the vibrations, the mean gives a refractive index of 3.391, and the birefringence is 0.038, with the higher index for a field along c. In revPBE+D3, whose gaps are usually too narrow, the least direct gap is only 1.39 eV, so the index and the figures that follow from it may be too large. In our tests r²SCAN's ε∞ was 7% above measurement in GaAs, but 29% in Cu₂O, whose band edge has d states.", "Born charges in e, as means over directions: Zn +1.50, Ge +2.14, P −1.82.", "Static permittivity, with the ions free and the cell held: 12.9 in the plane of a and b and 13.3 along c, with a mean of 13.0. Of the 1.52 that the ions add to the mean, 0.43 comes from the vibration at 350 cm⁻¹ (kinetic energy 73% P and 20% Zn), 0.42 from that at 375 cm⁻¹ (71% P and 24% Ge) and 0.27 from that at 389 cm⁻¹ (75% P and 25% Ge). The lowest vibration that adds 0.1 or more is at 345 cm⁻¹ (77% P and 22% Zn), and adds 0.26. The polar vibrations' mean frequency, weighted by what each adds and taken over inverse squares, is 365 cm⁻¹. That leaves out those under 345 cm⁻¹, which together add only 0.06.", "Optical vibrations at Γ, without the longitudinal shift, in cm⁻¹: 88* (×2), 117*, 119, 136* (×2), 212* (×2), 249, 331, 335, 345* (×2), 350*, 370, 375* (×2), 389* (×2), 396, 405*. Those marked * are infrared-active. The lowest one's kinetic energy is 58% Zn, 23% P and 20% Ge, and the highest one's 81% P and 18% Ge. With the field that a long polar wave brings, the highest frequency in any direction is 411 cm⁻¹."], "on_the_method": {"caveats": ["In revPBE+D3, whose gaps are usually too narrow, the least direct gap is only 1.39 eV, so the index and the figures that follow from it may be too large."]}}, "run_times": {"this_calculation": ["Our DFT code, revPBE+D3 DFPT Γ-point phonons, permittivity and Born charges with their ground state (8 atoms, 147 k-points, 2,400-point non-uniform k-mesh for the field's response in a reduced basis): 6.8 min on 16 vCPUs (Intel Xeon)."]}}